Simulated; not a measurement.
{"formula": "CdZnS2", "space_group": "Pna2_1", "property": "Bader charges", "method": {"name": "r²SCAN, with Bader's analysis of the density", "program": "our DFT code", "known_error": "In our tests on over 100 crystals, our DFT code's and VASP's mean charges of an element differed by 0.01 e in the median, and by about 0.3 e at most, in perchlorates, where our DFT code's match a calculation with all the electrons."}, "notes": ["A Bader charge is not an oxidation state: in a salt it's usually smaller, and in an alloy it also counts how the atoms share the space.", "Our own script averages the atoms' charges, and gives any maximum of the density on a bond between two like atoms of a non-metal or metalloid to those atoms.", "The remaining notes are on the crystal's structure and ground state.", "The gap in r²SCAN is typically 20 to 30% too narrow, by our tests."], "structure": {"cell": {"a": 6.866, "b": 7.988, "c": 6.5}, "sites": [["Cd", "4a", 0.0876, 0.1235, 0], ["Zn", "4a", 0.0781, 0.6261, -0.0003], ["S", "4a", 0.0678, 0.6115, 0.6402], ["S", "4a", 0.097, 0.1386, 0.6083]], "relaxed_in": "r²SCAN", "starting_structure": "a calculated one from the Alexandria database"}, "values": {"mean_charges_e": {"Cd": 0.94, "Zn": 0.97, "S": -0.96}, "mean_basin_volumes_Å3": {"Cd": 20.1, "Zn": 13.3, "S": 27.9}}, "ground_state": {"method": "r²SCAN", "program": "our DFT code", "energy_above_hull_meV_per_atom": 6, "magnetic_order": "none"}, "run_times": {"this_property": ["Our DFT code, r²SCAN single point with Bader charges (16 atoms, 120 k-points): 66 s on 4 vCPUs (Intel Xeon)."]}}